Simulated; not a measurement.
{"formula": "Y4MnIn", "space_group": "C2/m", "property": "electric field gradients and quadrupole couplings", "method": {"name": "r²SCAN", "program": "dft", "known_error": "In our tests on 74 crystals, none a known magnet or with a U, 83 quadrupole couplings lay typically 10% from the measured ones, but small ones can be far off, and in four salts with nearly degenerate d orbitals Fe's Mössbauer splittings were mostly 1.6 to 3 times too large."}, "notes": ["The gradients are for atoms at rest. Vzz is the tensor's principal value of largest size. A coupling is the size of eQVzz/h, for the isotope's tabulated quadrupole moment Q (Stone, IAEA, INDC(NDS)-0833, 2021). A site's number counts its element's sites in the structure's order.", "Spin–orbit coupling is left out, which can move the gradients at and beside In. In our tests it moved some heavy elements' by next to nothing, and Bi's in Bi₂Se₃ by over half.", "The gradients are those of the magnetic state, whose order, uneven filling of the orbitals or slight distortion can give a site a gradient or an asymmetry that the structure's symmetry forbids. Where it makes a site's atoms differ, the largest is given. An NQR line leaves out the hyperfine field of that order, which would split it.", "The remaining notes are on the crystal's structure and ground state.", "r²SCAN can give a metal moments that are too large, or that the real one lacks, and can choose the wrong order."], "caution": "Some of these results are doubtful; see the notes after them.", "structure": {"cell": {"a": 16.897, "b": 5.608, "c": 7.957, "beta": 116.8}, "sites": [["Y", "4i", 0.0229, 0, 0.7224], ["Y", "4i", 0.1712, 0, 0.2197], ["Y", "4i", 0.3504, 0, 0.0888], ["Y", "4i", 0.3904, 0, 0.5915], ["Mn", "4g", 0, 0.2827, 0], ["In", "4i", 0.1969, 0, 0.66]], "relaxed_in": "r²SCAN", "starting_structure": "a calculated one from the Alexandria database"}, "values": {"sites": {"Y1": {"Vzz_1e21_V_per_m2": -4.62, "asymmetry": 0.47}, "Y2": {"Vzz_1e21_V_per_m2": -3.29, "asymmetry": 0.69}, "Y3": {"Vzz_1e21_V_per_m2": -4.24, "asymmetry": 0.3}, "Y4": {"Vzz_1e21_V_per_m2": -3.57, "asymmetry": 0.56}, "Mn": {"Vzz_1e21_V_per_m2": 0.92, "asymmetry": 0.21, "isotope": "55Mn", "quadrupole_coupling_size_MHz": 7.31, "highest_NQR_line_MHz": 2.17}, "In": {"Vzz_1e21_V_per_m2": 2.85, "asymmetry": 0.73, "Vzz_axis": "at 38° to its shortest bond (to Y)", "isotope": "115In", "quadrupole_coupling_size_MHz": 53.2, "highest_NQR_line_MHz": 8.47}}}, "ground_state": {"method": "r²SCAN", "program": "dft", "energy_above_hull_meV_per_atom": 61, "magnetic_order": "antiferromagnetic"}, "notes_on_the_results": {"notes": ["By Löwdin's projections, In's p orbital along the axis of Vzz holds 0.92 electrons, and the two across it 0.96 each on average. These counts move charge from anions to cations, so they compare only between sites with like neighbours, and to about 0.03 electron. In our tests an imbalance of under 0.2 electron followed the gradient poorly.", "At Y1, Y2, Y3, Y4 and Mn, a coarser mesh of k-points may change the gradient by up to a quarter, or by 0.04 × 10²¹ V/m² where it is small.", "The remaining notes are on the crystal's structure and ground state.", "The crystal's relaxation began in space group C2/c with 12 atoms in the primitive cell, and didn't keep that symmetry."]}, "run_times": {"this_property": ["r²SCAN single point with electric field gradients, 2 runs (24 atoms, spin-polarised): 3.5 min (162 k-points) and 12 min (280 k-points) on 16 vCPUs (Intel Xeon).", "r²SCAN single point (24 atoms, 162 k-points, spin-polarised): 2.2 min on 16 vCPUs (AMD EPYC).", "Together these used 4.7 vCPU-hours."]}}